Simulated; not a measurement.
{"reaction": "MoO(OiPr)4 → MoO(OH)(OiPr)3 + propene", "what": "Loss of an alkene from OiPr in tetraisopropoxooxomolybdenum, in the gas", "ligands": {"OiPr": "isopropoxo", "OH": "hydroxo"}, "about": "Each species is calculated as one uncharged molecule in vacuum, in its lowest form found, whatever its form in a real solid, liquid or vapour. Molecules are chosen to fill series, and some have never been made.", "method": {"program": "The DFT code, in Gaussian basis sets, with all electrons and scalar relativity (X2C).", "structures": "Shapes, conformers and spins were searched with the learned potential OrbMol-v2. The lowest few of each spin were then relaxed in PBE0-D3(BJ), which also gave the harmonic vibrations. That used x2c-TZVPPall on C and H, and the energies' basis on other atoms.", "energies": "Single points on those structures, each with a search for lower electronic states, in x2c-TZVPPall (quadruple zeta from K on) with added diffuse functions, and with no counterpoise correction. Open shells are unrestricted, and so is a singlet where that lowers it. Each species has the spin that is lowest in ωB97M-V, which is the main method. ωB97M(2) is a double hybrid.", "thermal_terms": "An ideal gas at 1 bar, of rigid rotors with PBE0-D3(BJ)'s unscaled harmonic vibrations. The entropy of modes under about 100 cm⁻¹ is damped by Grimme's formula. Only one conformer counts, so entropies and free energies of floppy molecules are rough. All the methods share these terms, and the spin–orbit shift.", "charges_and_bond_orders": "Intrinsic charges and spin populations come from the DFT code's own form of intrinsic atomic orbitals, and bond orders are Wiberg–Mayer indices in similar orbitals.", "spin_orbit_coupling": "Its shift is that of self-consistent two-component PBE0, in a triple-zeta basis with spin–orbit core potentials on heavy atoms. A light degenerate radical has its first-order lowering instead, and a free F, Cl or Br atom has its hydride's shift plus that lowering (an atom's from the DFT code's built-in PBE atom)."}, "check_against_measurements": "This kind of step is unchecked, as the check had no such case. On 16 measured enthalpies of reductive elimination (of H2, CH4, SiH4 or a halogen, mostly from groups 13 and 14), ωB97M-V is off by a mean of 11 kJ/mol (3.7%), and passes the marks that were set beforehand.", "check_of_the_search": "Of 139 random reactions that were searched again, with 2.5 times the effort and other random starts, 0 of 263 species and 2 of 32 saddles came out over 4 kJ/mol lower. The largest fall in a barrier was 41 kJ/mol (13%). The reaction enthalpies moved by a mean of 0.1 kJ/mol (0.04%). That leaves out 1 whose repeat hadn't ended.", "products_less_reactants": {"enthalpy_at_298_K_kJ_per_mol": {"ωB97M-V": 74.3, "PBE0-D3(BJ)": 82.4, "r²SCAN-D4": 78.3, "ωB97M(2)": 77.6}, "agreement": "The 4 values agree on its sign. They span 8 kJ/mol, or 11% of ωB97M-V's.", "its_parts_kJ_per_mol": {"ωB97M-V electronic energy": 82.6, "spin–orbit shift": 0.0, "PBE0-D3(BJ) zero-point energy": -9.6, "heating to 298 K": 1.3}, "PBE0-D3(BJ)_entropy_at_298_K_J_per_mol_K": 193, "ωB97M-V_Gibbs_energy_at_1_bar_kJ_per_mol": {"298 K": 17, "500 K": -25, "700 K": -66}, "D3(BJ)_dispersion's_part_of_PBE0's_value_kJ_per_mol": 22.4}, "barrier": {"path": "One step, in the reactant's spin, in which a hydrogen moves from the alkyl group's second carbon to the ligand's donor atom, whose bond to that group breaks. No other mechanism was searched, and one may be faster.", "search": "It's the lowest found in 48 tries with the learned potential OrbMol-v2, refined in PBE0-D3(BJ). It was followed downhill to both sides in PBE0-D3(BJ) too.", "check_against_measurements": "This kind of step is unchecked, as the check had no such case. A check on 9 measured activation energies (of β-hydride elimination from alkyls of B, Al and Ga, and of the decay of SiH4, Si2H6 and GeH4) missed its marks, as only 5 gave a saddle in PBE0. With ωB97M-V added for such saddles, 9 of the same cases give one, and ωB97M-V is off by a mean of 10 kJ/mol (6.3%), and most on Si2H6, whose saddle lies under its products. Its changes between like molecules are 83% off, and too few are clear for a verdict.", "from_the_separate_reactants_to_the_saddle_without_tunnelling": {"enthalpy_at_298_K_kJ_per_mol": {"ωB97M-V": 217.8, "PBE0-D3(BJ)": 218.7, "r²SCAN-D4": 208.9, "ωB97M(2)": 214.5}, "agreement": "The 4 values agree on its sign. They span 10 kJ/mol, or 5% of ωB97M-V's.", "its_parts_kJ_per_mol": {"ωB97M-V electronic energy": 236.4, "spin–orbit shift": 0.0, "PBE0-D3(BJ) zero-point energy": -19.9, "heating to 298 K": 1.3}, "PBE0-D3(BJ)_entropy_at_298_K_J_per_mol_K": 19, "ωB97M-V_Gibbs_energy_at_1_bar_kJ_per_mol": {"298 K": 212, "500 K": 209, "700 K": 206}, "D3(BJ)_dispersion's_part_of_PBE0's_value_kJ_per_mol": 4.1}, "saddle_in_PBE0-D3(BJ)": {"imaginary_wavenumber_cm⁻¹": 901, "breaking": [{"bond": "C–H", "length_Å": 1.208, "order": 0.56}, {"bond": "O–C", "length_Å": 2.348, "order": 0.13}], "forming": [{"bond": "O–H", "length_Å": 1.57, "order": 0.16}], "moving_hydrogen's_intrinsic_charge_e": 0.34, "centre's_intrinsic_charge_e": 1.85, "atoms_Å": "Mo 0.000 0.000 0.000; O -0.299 1.457 -0.797; C 1.696 -0.700 -3.162; C 1.622 -1.657 -1.989; C 1.586 -3.107 -2.427; O 0.471 -1.395 -1.222; H 2.595 -0.882 -3.755; H 1.717 0.333 -2.811; H 0.824 -0.825 -3.809; H 2.492 -1.492 -1.342; H 0.721 -3.290 -3.069; H 2.489 -3.363 -2.986; H 1.517 -3.765 -1.560; C 3.928 0.208 1.479; C 2.616 0.882 1.131; C 2.823 2.240 0.487; O 1.896 0.036 0.267; H 4.502 0.815 2.183; H 3.746 -0.769 1.930; H 4.528 0.065 0.578; H 2.021 1.010 2.048; H 3.415 2.136 -0.425; H 3.352 2.912 1.167; H 1.867 2.693 0.222; C -2.341 2.400 1.783; C -2.478 0.986 2.117; C -2.329 0.444 3.398; O -0.261 0.321 1.724; H -1.767 2.526 0.862; H -1.936 2.997 2.597; H -3.361 2.750 1.563; H -2.690 0.296 1.297; H -1.221 0.233 2.963; H -2.252 1.117 4.244; H -2.744 -0.541 3.581; C -3.439 -2.481 -0.517; C -2.369 -1.581 -1.102; C -2.930 -0.609 -2.124; O -1.743 -0.882 -0.056; H -3.004 -3.155 0.223; H -3.910 -3.083 -1.297; H -4.217 -1.887 -0.030; H -1.605 -2.200 -1.590; H -3.693 0.028 -1.668; H -3.387 -1.145 -2.959; H -2.140 0.033 -2.517"}}, "rates": {"method": "Transition-state theory for this one path, with no tunnelling or recrossing. It's capped where the step or its reverse would outrun the collisions of hard spheres 5 Å across. It's the forward rate alone, in the high-pressure limit, so a small molecule at a reactor's pressure can be far slower, and a surface far faster. The rates aren't checked against measurements, and an error of 10 kJ/mol changes one 8-fold at 300 °C. The methods share their entropies, whose error can be tenfold too, and isn't in the spread.", "200 °C": {"log10_of_the_rate_per_s": {"ωB97M-V": -10.1, "PBE0-D3(BJ)": -10.2, "r²SCAN-D4": -9.1, "ωB97M(2)": -9.8}, "spread_across_methods_in_powers_of_ten": 1.1, "in_ωB97M-V": {"set_by": "the saddle", "ΔH_kJ_per_mol": 218, "log10_of_the_prefactor_of_exp(−ΔH/RT)_per_s": 14.0}}, "300 °C": {"log10_of_the_rate_per_s": {"ωB97M-V": -5.9, "PBE0-D3(BJ)": -5.9, "r²SCAN-D4": -5.0, "ωB97M(2)": -5.6}, "spread_across_methods_in_powers_of_ten": 0.9, "in_ωB97M-V": {"set_by": "the saddle", "ΔH_kJ_per_mol": 219, "log10_of_the_prefactor_of_exp(−ΔH/RT)_per_s": 14.1}}, "400 °C": {"log10_of_the_rate_per_s": {"ωB97M-V": -2.9, "PBE0-D3(BJ)": -2.9, "r²SCAN-D4": -2.2, "ωB97M(2)": -2.6}, "spread_across_methods_in_powers_of_ten": 0.8, "in_ωB97M-V": {"set_by": "the saddle", "ΔH_kJ_per_mol": 219, "log10_of_the_prefactor_of_exp(−ΔH/RT)_per_s": 14.1}}}, "species": [{"species": "MoO(OiPr)4", "name": "tetraisopropoxooxomolybdenum", "formula": "C12H28MoO5", "spin": "singlet", "starts_relaxed": {"by the learned potential": 48, "by DFT, until clearly higher": 3}, "in_PBE0-D3(BJ)": {"bonds_to_the_centre": [{"ligand": "O", "count": 1, "distances_Å": {"Mo–O": 1.667}, "bond_order": 1.83, "relaxed_force_constant_N_per_m": 848, "ligand's_intrinsic_charge_e": -0.52}, {"ligand": "OiPr", "count": 2, "distances_Å": {"Mo–O": 1.903}, "bond_order": 0.78, "relaxed_force_constant_N_per_m": 296, "ligand's_intrinsic_charge_e": -0.38}, {"ligand": "OiPr", "count": 2, "distances_Å": {"Mo–O": 1.873}, "bond_order": 0.88, "relaxed_force_constant_N_per_m": 335, "ligand's_intrinsic_charge_e": -0.29}], "angles_degrees": {"O–Mo–O": [84, 88, 102, 111, 137, 157]}, "centre's_charge_e": {"intrinsic": 1.86, "Bader": 2.81}, "dipole_moment_D": 3.33, "highest_filled_level_eV": -7.74, "orbital_gap_eV": 5.18, "zero_point_energy_kJ_per_mol": 1041.2, "entropy_at_298_K_J_per_mol_K": 686, "strongest_harmonic_infrared_bands_[cm⁻¹,km/mol]": [[616, 231], [629, 258], [1010, 653], [1147, 363], [1191, 265]], "atoms_Å": "Mo 0.000 0.000 0.000; O -0.294 1.350 -0.932; C 2.020 -0.747 -2.918; C 1.930 -1.606 -1.674; C 2.113 -3.081 -1.967; O 0.676 -1.435 -1.050; H 2.993 -0.870 -3.399; H 1.891 0.307 -2.670; H 1.242 -1.030 -3.631; H 2.703 -1.276 -0.967; H 1.349 -3.424 -2.667; H 3.094 -3.267 -2.408; H 2.027 -3.667 -1.051; C 2.455 -1.497 2.029; C 2.496 -0.012 1.726; C 3.908 0.505 1.549; O 1.757 0.309 0.570; H 3.023 -1.709 2.937; H 1.429 -1.830 2.192; H 2.889 -2.075 1.211; H 2.004 0.522 2.551; H 4.409 -0.029 0.739; H 4.484 0.361 2.465; H 3.897 1.567 1.306; C -2.206 1.881 2.212; C -1.680 0.482 2.461; C -1.508 0.175 3.933; O -0.430 0.311 1.827; H -2.318 2.066 1.142; H -1.515 2.623 2.618; H -3.179 2.015 2.688; H -2.381 -0.238 2.017; H -0.809 0.881 4.387; H -2.464 0.251 4.456; H -1.116 -0.834 4.072; C -1.473 -2.983 1.119; C -1.995 -2.279 -0.119; C -3.501 -2.366 -0.243; O -1.624 -0.921 -0.147; H -0.384 -2.939 1.160; H -1.764 -4.035 1.101; H -1.880 -2.531 2.026; H -1.522 -2.734 -1.000; H -3.981 -1.926 0.635; H -3.818 -3.407 -0.323; H -3.842 -1.828 -1.127"}}, {"species": "MoO(OH)(OiPr)3", "name": "hydroxotriisopropoxooxomolybdenum", "formula": "C9H22MoO5", "spin": "singlet", "starts_relaxed": {"by the learned potential": 48, "by DFT, until clearly higher": 3}, "in_PBE0-D3(BJ)": {"bonds_to_the_centre": [{"ligand": "O", "count": 1, "distances_Å": {"Mo–O": 1.666}, "bond_order": 1.83, "relaxed_force_constant_N_per_m": 847, "ligand's_intrinsic_charge_e": -0.52}, {"ligand": "OH", "count": 1, "distances_Å": {"Mo–O": 1.923}, "bond_order": 0.79, "relaxed_force_constant_N_per_m": 315, "ligand's_intrinsic_charge_e": -0.41}, {"ligand": "OiPr", "count": 2, "distances_Å": {"Mo–O": 1.863}, "bond_order": 0.9, "relaxed_force_constant_N_per_m": 368, "ligand's_intrinsic_charge_e": -0.29}, {"ligand": "OiPr", "count": 1, "distances_Å": {"Mo–O": 1.928}, "bond_order": 0.75, "relaxed_force_constant_N_per_m": 275, "ligand's_intrinsic_charge_e": -0.4}], "angles_degrees": {"O–Mo–O": [78, 81, 88, 96, 102, 104, 106, 113, 140, 152]}, "centre's_charge_e": {"intrinsic": 1.87, "Bader": 2.8}, "dipole_moment_D": 3.21, "highest_filled_level_eV": -7.8, "orbital_gap_eV": 5.27, "zero_point_energy_kJ_per_mol": 822.2, "entropy_at_298_K_J_per_mol_K": 615, "strongest_harmonic_infrared_bands_[cm⁻¹,km/mol]": [[631, 211], [666, 169], [1015, 314], [1034, 311], [1150, 288]], "atoms_Å": "Mo 0.000 0.000 0.000; O -0.990 0.710 1.137; O -0.196 -1.910 -0.097; H -0.897 -2.127 -0.718; C 2.517 0.586 -2.416; C 1.323 1.503 -2.242; C 1.657 2.956 -2.504; O 0.807 1.399 -0.929; H 2.916 0.671 -3.428; H 3.304 0.849 -1.707; H 2.237 -0.457 -2.252; H 0.528 1.181 -2.925; H 2.444 3.291 -1.826; H 0.780 3.584 -2.350; H 2.004 3.086 -3.530; C 2.193 -1.783 2.844; C 2.269 -1.617 1.341; C 3.687 -1.438 0.840; O 1.500 -0.497 0.970; H 2.747 -2.671 3.155; H 1.157 -1.892 3.163; H 2.622 -0.913 3.347; H 1.809 -2.484 0.853; H 4.293 -2.304 1.110; H 3.706 -1.332 -0.246; H 4.139 -0.548 1.283; C -2.349 0.589 -3.414; C -2.092 0.812 -1.937; C -3.374 0.776 -1.129; O -1.209 -0.207 -1.488; H -3.013 1.362 -3.807; H -2.820 -0.383 -3.569; H -1.419 0.611 -3.982; H -1.613 1.791 -1.799; H -3.879 -0.182 -1.271; H -3.169 0.910 -0.067; H -4.048 1.573 -1.452"}}, {"species": "propene", "name": "propene", "formula": "C3H6", "smiles": "C=CC", "spin": "singlet"}], "run_times": ["search over shapes, conformers and spins, with the learned potential OrbMol-v2, 3 runs (9 to 46 atoms): 18 to 1,142 s each on 4 vCPUs (AMD EPYC).", "PBE0-D3(BJ) relaxations and vibrations, in the DFT code, 2 runs (37 to 46 atoms): 1,036 to 1,542 s each on 16 vCPUs (AMD EPYC).", "single points in four functionals, with PBE0's charges and bond orders, in the DFT code, 3 runs (37 to 46 atoms): 366 to 482 s each on 16 vCPUs (AMD EPYC).", "PBE0-D3(BJ) relaxations and vibrations, in the DFT code (9 atoms): 12 s on 4 vCPUs (AMD EPYC).", "single points in four functionals, with PBE0's charges and bond orders, in the DFT code (9 atoms): 27 s on 4 vCPUs (AMD EPYC).", "PBE0 single points without and with spin–orbit coupling, in the DFT code, 3 runs (37 to 46 atoms): 47 to 109 s each on 16 vCPUs (AMD EPYC, Intel Xeon).", "PBE0 single points without and with spin–orbit coupling, in the DFT code (9 atoms): 4 s on 4 vCPUs (AMD EPYC).", "search for the saddle point, with the learned potential OrbMol-v2 (46 atoms): 4,095 s on 4 vCPUs (AMD EPYC).", "PBE0-D3(BJ) saddle search and vibrations, in the DFT code (46 atoms): 2,662 s on 16 vCPUs (AMD EPYC)."]}